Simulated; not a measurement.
{"formula": "LaFe6Al6", "space_group": "Immm", "property": "Bader charges", "method": {"name": "r²SCAN, with Bader's analysis of the density", "program": "our DFT code", "known_error": "In our tests on over 100 crystals, our DFT code's and VASP's mean charges of an element differed by 0.01 e in the median, and by about 0.3 e at most, in perchlorates, where our DFT code's match a calculation with all the electrons."}, "notes": ["Sites are numbered by element in the order of the structure's list, and are given only where an element's atoms differ by 0.05 e or more.", "A Bader charge is not an oxidation state: in a salt it's usually smaller, and in an alloy it also counts how the atoms share the space.", "Our own script averages the atoms' charges, and gives any maximum of the density on a bond between two like atoms of a non-metal or metalloid to those atoms.", "Electrons between the atoms, as in an electride, count as an atom's unless the density has a maximum there.", "The remaining notes are on the crystal's structure and ground state.", "r²SCAN puts the magnetic metals Cr, Fe and Co too low in energy beside many of their compounds, so one that has been made can seem unstable, most of all where that element is among its competing phases.", "r²SCAN can give a metal moments that are too large, or that the real one lacks, and can choose the wrong order."], "caution": "The crystal's structure or ground state is in some doubt; see the notes after the results.", "structure": {"cell": {"a": 4.988, "b": 8.778, "c": 8.775}, "sites": [["La", "2a", 0, 0, 0], ["Fe", "4h", 0, 0.2596, 0.5], ["Fe", "8k", 0.25, 0.25, 0.25], ["Al", "4g", 0, 0.3419, 0], ["Al", "4i", 0, 0, 0.3506], ["Al", "4j", 0.5, 0, 0.2075]], "relaxed_in": "r²SCAN", "starting_structure": "a calculated one from the Alexandria database"}, "values": {"mean_charges_e": {"La": 1.23, "Fe": -0.89, "Al": 0.69}, "charges_of_unlike_sites_e": {"Fe1": -0.71, "Fe2": -0.99, "Al1": 0.64, "Al2": 0.72, "Al3": 0.7}, "mean_basin_volumes_Å3": {"La": 19.9, "Fe": 16.5, "Al": 12.2}}, "ground_state": {"method": "r²SCAN", "program": "our DFT code", "energy_above_hull_meV_per_atom": 53, "magnetic_order": "ferromagnetic", "kind_of_order_is_decided_in_this_method": false}, "notes_on_the_results": {"notes": ["The remaining notes are on the crystal's structure and ground state.", "The magnetic order is undecided, since the lowest states are too close to rank with confidence."]}, "run_times": {"this_property": ["Our DFT code, r²SCAN single point with Bader charges (13 atoms, 576 k-points, spin-polarised): 57 s on 16 vCPUs (AMD EPYC)."]}}